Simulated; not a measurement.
{"formula": "Ca2Cu5Zn5", "space_group": "Pmmm", "property": "Bader charges", "method": {"name": "r²SCAN, with Bader's analysis of the density", "program": "our DFT code", "known_error": "In our tests on over 100 crystals, our DFT code's and VASP's mean charges of an element differed by 0.01 e in the median, and by about 0.3 e at most, in perchlorates, where our DFT code's match a calculation with all the electrons."}, "notes": ["Sites are numbered by element in the order of the structure's list, and are given only where an element's atoms differ by 0.05 e or more.", "A Bader charge is not an oxidation state: in a salt it's usually smaller, and in an alloy it also counts how the atoms share the space.", "Our own script averages the atoms' charges, and gives any maximum of the density on a bond between two like atoms of a non-metal or metalloid to those atoms.", "Electrons between the atoms, as in an electride, count as an atom's unless the density has a maximum there."], "values": {"mean_charges_e": {"Ca": 1.38, "Cu": -0.39, "Zn": -0.16}, "charges_of_unlike_sites_e": {"Cu1": -0.35, "Cu2": -0.37, "Cu3": -0.43}, "mean_basin_volumes_Å3": {"Ca": 13.6, "Cu": 15.8, "Zn": 16.7}}, "structure": {"cell": {"a": 4.074, "b": 5.217, "c": 8.95}, "sites": [["Ca", "1a", 0, 0, 0], ["Ca", "1g", 0, 0.5, 0.5], ["Cu", "1d", 0.5, 0, 0.5], ["Cu", "2q", 0, 0, 0.337], ["Cu", "2r", 0, 0.5, 0.1662], ["Zn", "1f", 0.5, 0.5, 0], ["Zn", "4v", 0.5, 0.249, 0.2549]], "relaxed_in": "r²SCAN", "starting_structure": "a calculated one from the Alexandria database"}, "ground_state": {"method": "r²SCAN", "program": "our DFT code", "energy_above_hull_meV_per_atom": 0, "magnetic_order": "none"}, "run_times": {"this_property": ["Our DFT code, r²SCAN single point with Bader charges (12 atoms, 448 k-points): 66 s on 4 vCPUs (AMD EPYC)."]}}